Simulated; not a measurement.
{"formula": "W2O3I4", "space_group": "P2/m", "property": "lattice thermal conductivity", "of": {"temperature_K": 300}, "method": {"name": "harmonic phonons by finite displacements in r²SCAN+U+rVV10", "program": "Our DFT code for the forces and phonopy 4.13 for the interpolation, with our own scripts for the force constants and sums", "known_error": "In our tests of r²SCAN, 11 of 136 crystals with a measured structure had an imaginary mode, and in 7 crystals whose lowest mode was at 20i to 73i cm⁻¹, VASP's lay within 9 cm⁻¹ of it."}, "notes": ["The electrons are smeared by 0.15 eV, which weakens any anomaly that comes from the Fermi surface.", "The modes are counted in a larger cell than the crystal's primitive one, and each wave holds several of the crystal's own. So Γ, the zone's boundary and a wave that doubles the cell are here the larger cell's, and no frequency counts as the crystal's value at one of those.", "r²SCAN can invent an imaginary mode in a magnetic metal: in our test it gave a stable ferromagnet (hcp Co) a large one, in two programs.", "The k-points can move a metal's low modes far: in our tests a denser mesh raised one by half in one metal, and made a large imaginary one real in another.", "The spectrum is that of this magnetic state, and weak moments that the real metal lacks could hide an instability.", "The values leave out spin–orbit coupling.", "The remaining notes are on the crystal's structure and ground state.", "The magnetic orders were compared without spin–orbit coupling, which is strong on W, and can change which is lowest.", "r²SCAN+U+rVV10 can choose the wrong magnetic order, or give one to a crystal that really has none.", "A U can give moments to a compound with one d electron that really has none, as it does the metal SrVO₃, and VO₂, whose ions really pair."], "caution": "Some of these results are doubtful; see the notes after them.", "structure": {"cell": {"a": 7.614, "b": 3.81, "c": 8.823, "beta": 111.54}, "sites": [["W", "1a", 0, 0, 0], ["W", "1d", 0.5, 0, 0], ["O", "1b", 0, 0.5, 0], ["O", "2m", 0.2599, 0, 0.9996], ["I", "2m", 0.1406, 0, 0.3327], ["I", "2n", 0.3943, 0.5, 0.7492]], "relaxed_in": "r²SCAN+U+rVV10 (U = 3 eV on W)", "starting_structure": "a calculated one from the Open Quantum Materials Database"}, "values": {"conductivity_W_per_m_K": null}, "ground_state": {"method": "r²SCAN+U+rVV10", "program": "our DFT code", "energy_above_hull_meV_per_atom": 57, "magnetic_order": "antiferromagnetic"}, "notes_on_the_results": {"notes": ["No conductivity was calculated, since the Boltzmann equation needs every phonon to be real.", "The imaginary modes weren't calculated again with more k-points, although too few can make one where the bands are steep.", "There are imaginary modes at 4 of the 6 wavevectors that were calculated. The lowest calculated mode is 45i cm⁻¹ at Γ. It has 87% of its kinetic energy on W and 13% on I, and moves the atoms mostly along b. W moves furthest. So the crystal, as calculated, would distort at 0 K, unless zero-point motion prevents it. Heat can make such a structure stable, which harmonic phonons can't show.", "The remaining notes are on the crystal's structure and ground state.", "The crystal's relaxation began in space group C2/m with 18 atoms in the primitive cell, and ended within 0.03 Å of the higher symmetry of space group P2/m.", "A U works against bonds between atoms of Mo or W, and favours moments in their place. In this crystal, atoms of Mo or W have moments, and their polyhedra share edges or faces. Not all such neighbours really bond. But if these do, their moments, their couplings and the gap may be false, and a form with shorter bonds may be more stable. An oxide may also seem much more stable than it is: of 36 with such moments, the U lowered the energy above the hull in 28, and by over 100 meV per atom in 11.", "The crystal comes out as a metal with its U, which suits insulators: a U favours moments, and an order of charges or orbitals that would open a gap can be missed.", "Spin–orbit coupling takes the ground state's density of states at the Fermi level from 0.08 to 0.10 per eV per atom."]}, "run_times": {"this_property": ["Our DFT code, r²SCAN+U+rVV10 single point, 121 runs (spin-polarised): from 67 s (36 atoms, 64 k-points) to 8.5 min (72 atoms, 32 k-points) on 16 vCPUs, summing to 8.0 h.", "Our DFT code, r²SCAN+U+rVV10 single point, 17 runs (72 atoms, 32 k-points, spin-polarised): 2.2 to 6.3 min each on 32 vCPUs (Intel Xeon), summing to 55 min.", "phonopy, phonon spectrum and thermal properties from given force constants (18 atoms): 3 s on 4 vCPUs (Intel Xeon).", "phonopy, phonon density of states from given force constants (18 atoms): 2 s on 4 vCPUs (Intel Xeon).", "Together these used 157 vCPU-hours."]}}